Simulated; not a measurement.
{"formula": "BaPd2Pt", "space_group": "R-3m", "property": "relaxed structure and formation energy", "method": {"name": "r²SCAN", "program": "our DFT code", "known_error": "On alloys and other crystals with few anions or none in our tests, it missed measured formation enthalpies by 0.05 eV per atom and volumes by 1.5% on average. Its competing phases and elements may have used any of our builds. Put on one zero, their energies agreed within 0.13 meV per atom in nine of ten, but about one magnetic run in fifty ended in another state."}, "notes": ["A learned potential took the relaxation's first steps, and DFT finished it. No distortion of lower symmetry was looked for, except any that an order of spins or orbitals brings, so the crystal may be unstable against one.", "The values with spin–orbit coupling rest on a further run, with no atom moved. All the others leave it out. In our tests on six compounds, our DFT code and VASP differed by 0.01 eV per atom on average in the coupling's effect on the formation energy.", "The hull is built from a list of measured and predicted phases of these elements, in the same method. Most of those were relaxed by a learned potential and then loosely by DFT, which in a few left the potential's cell as it was.", "In our tests the cohesive energies of 22 transition metals missed by 0.4 eV per atom on average, and a compound carries its elements' errors in proportion.", "The states at the Fermi level are averaged over about 0.1 eV.", "A label such as Ba1 counts that element's sites, in the structure's order.", "The formation energy is relative to bcc Ba, fcc Pd (ferromagnetic in r²SCAN, unlike the real metal; the moments lower that metal by about 10 meV per Pd atom) and fcc Pt.", "Our list of phases has no other structure of this formula, so none was compared."], "structure": {"cell": {"a": 5.645, "c": 26.652}, "sites": [["Ba", "3a", 0, 0, 0], ["Ba", "6c", 0, 0, 0.1393], ["Pd", "18h", 0.1669, 0.8331, 0.4144], ["Pt", "3b", 0, 0, 0.5], ["Pt", "6c", 0, 0, 0.332]], "relaxed_in": "r²SCAN", "before_relaxation": {"source": "a calculated one from the Alexandria database", "space_group": "R-3m", "cell": {"a": 5.709, "c": 26.926}, "sites": [["Ba", "3a", 0, 0, 0], ["Ba", "6c", 0, 0, 0.1398], ["Pd", "18h", 0.1666, 0.8334, 0.4143], ["Pt", "3b", 0, 0, 0.5], ["Pt", "6c", 0, 0, 0.3319]]}}, "values": {"formation_energy_eV_per_atom": -0.552, "energy_above_hull_meV_per_atom": 50, "cohesive_energy_eV_per_atom": 4.53, "band_gap_eV": 0.0, "states_at_fermi_level_per_eV_per_atom": 0.68, "unenhanced_sommerfeld_coefficient_mJ_per_K2_per_mol_of_atoms": 1.61, "density_g_per_cm3": 11.08, "volume_Å3_per_atom": 20.43, "magnetic_order": "none", "formation_energy_with_spin_orbit_eV_per_atom": -0.535, "band_gap_with_spin_orbit_eV": 0.0, "states_at_fermi_level_with_spin_orbit_per_eV_per_atom": 0.68, "dimensions_of_bonding": 3, "is_polar": false, "nearest_neighbours_Å": {"Pd–Pt": 2.68, "Ba–Pd": 3.22, "Ba–Pt": 3.26}, "neighbours": {"Ba1": "6 Pt at 3.26 Å, 12 Pd at 3.55 Å and 2 Ba at 3.71 Å", "Ba2": "9 Pd (6 at 3.22 and 3 at 3.42 Å), 3 Pt at 3.34 Å and 4 Ba (3 at 3.57 and 1 at 3.71 Å)", "Pd": "3 Pt (1 at 2.68, 1 at 2.74 and 1 at 2.80 Å), 4 Pd (2 at 2.82 and 2 at 2.83 Å) and 5 Ba (2 at 3.22, 1 at 3.42 and 2 at 3.55 Å) [icosahedron]", "Pt1": "6 Pd at 2.80 Å and 6 Ba at 3.34 Å [icosahedron]", "Pt2": "6 Pd (3 at 2.68 and 3 at 2.74 Å), 3 Ba at 3.26 Å and 3 Pt at 3.26 Å"}, "lowest_mixture_of_other_formulas": [{"formula": "Ba3Pd8Pt", "space_group": "R-3m", "share_of_atoms": 0.6, "formation_energy_eV_per_atom": -0.546, "structure_is_by_analogy": true}, {"formula": "BaPdPt2", "space_group": "R-3m", "share_of_atoms": 0.4, "formation_energy_eV_per_atom": -0.687, "structure_is_by_analogy": true}], "energy_above_that_mixture_meV_per_atom": 50}, "notes_on_the_results": {"notes": ["No lower state came from starting with parallel or opposed spins."]}, "run_times": {"relaxation_and_ground_state": ["The learned potential PET-MAD, first guess at the structure, which DFT may not use (12 atoms): 10 s on 4 vCPUs (AMD EPYC).", "Our DFT code, r²SCAN single point, 8 runs (12 atoms): from 12 s (200 k-points, light settings) to 58 s (196 k-points, spin-polarised, light settings) on 4 vCPUs (Intel Xeon), summing to 4.3 min.", "Our DFT code, r²SCAN single point, 3 runs (24 atoms, spin-polarised, light settings): from 23 s (98 k-points) to 53 s (100 k-points) on 16 vCPUs (Intel Xeon), summing to 1.8 min.", "Our DFT code, r²SCAN relaxation (12 atoms, 196 k-points, 6 steps): 9 s on 16 vCPUs (AMD EPYC).", "Our DFT code, r²SCAN single point with band energies (12 atoms, 196 k-points, bands at 98 k-points): 17 s on 16 vCPUs (Intel Xeon).", "Our DFT code, r²SCAN single point with density of states (12 atoms, 108 k-points, 864-point k-mesh for the density of states): 15 s on 16 vCPUs (Intel Xeon).", "Our DFT code, r²SCAN+SOC single point with density of states (12 atoms, 108 k-points, 864-point k-mesh for the density of states): 39 s on 16 vCPUs (Intel Xeon).", "Together these used 68 vCPU-minutes."]}}